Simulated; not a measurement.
{"material": "amorphous SiO₂/largely crystalline HfO₂ with an oxide layer of 75% Ba and 25% Ag", "family": "dipole layers between amorphous silica and largely crystalline hafnia", "design": {"dopant": "Ba", "codopant": "Ag", "share": 25}, "added_cations_1e14_per_cm2": {"Ag": 1.81, "Ba": 5.44}, "method": "Learned potentials made this structure. NEP89 quenched the two films, and PET-MAD relaxed them, and then, with every mass set to 25 u, melted the middle of the stack at 5000 K, held it at 3200 K for 4.5 ps, cooled it to 1400 K in 9 ps and then to 100 K, and relaxed it. r²SCAN at 500 eV (PAW, Γ point, dipole correction) then relaxed it for up to 12 steps, towards 0.12 eV/Å. Atoms tagged 0 stayed where the potentials put them, and those tagged 2 moved as one body. The undoped stacks' and crystalline oxides' values were calculated beforehand in the DFT code, with the same PAW files. A threshold shift is the vacuum step of a blank, which is the same stack with a layer of HfO₂, less this stack's.", "check_against_measurements": "This method missed its check: for six elements, differences between mean shifts were 0.32 V off, where 0.25 was allowed and predicting no change gives 0.44. That supports a large change's direction, and not its size. The other quantities are unchecked. No measured shift was compared for Ag. No measured shift was compared for Ba.", "limits": "There is no silicon channel, gate metal or fixed charge, and the layer was put at the interface by hand. The potentials have no explicit long-range electrostatics. PET-MAD's energies favour large dipoles more than r²SCAN's do, so it probably exaggerates differences between layers. The slab's free faces can set its gap. The melt's height is fixed by an assumed volume for each oxide, which the added thickness mostly repeats.", "note": "This is one small glass. Its step scatters from glass to glass by 0.6 to 1.2 V, depending on the layer, so only the mean of many is a prediction. A state's shares are as the DFT code divides it among the atoms, and another division would give other shares.", "zero_of_the_shifts": "The blank only adds HfO₂ to HfO₂, which should shift nothing, yet its vacuum step lies 0.26 ± 0.05 V from that of the stack with no layer, for an unknown cause. So the zero of these shifts is unsure by about that much, and those from the blank were mostly more negative than the measured ones.", "threshold_shift_of_all_cells_V": {"mean": -1.365, "standard_error": 0.095, "cells": 126, "mean_from_the_stack_with_no_layer": -1.102}, "r2SCAN": {"vacuum_step_hafnia_less_silica_eV": -0.019, "slab_gap_eV": 3.398, "highest_filled_state_shares": {"O": 0.37, "Si": 0.02, "Hf": 0.0, "Ba": 0.01, "Ag": 0.6}, "lowest_empty_state_shares": {"O": 0.49, "Si": 0.04, "Hf": 0.1, "Ba": 0.07, "Ag": 0.3}, "threshold_shift_V": -1.525, "largest_force_left_eV_per_angstrom": 0.118, "dopants": {"Ag": {"effective_coordination_number": 2.44, "oxygen_bond_angstrom": 2.208, "share_of_its_oxygens_on_Si": 1.0, "share_of_its_oxygens_on_Hf": 0.0}, "Ba": {"effective_coordination_number": 5.43, "oxygen_bond_angstrom": 2.677, "share_of_its_oxygens_on_Si": 0.78, "share_of_its_oxygens_on_Hf": 0.38}}, "Si_O_Si_bridges": 40, "oxygens_on_one_Si": 16, "O_O_bonds": 0}, "structure_from_the_learned_potentials": {"cell_angstrom": [10.5, 10.5, 30.0], "elements": "O Si Si Si O O O Si O O O O O O O Si O O Si Si O O Si O O Si O O Si O Si O Si O Si O O O Si O O O O O Si Si O O O Si O O O O Si O O Si O O O O O Si O Si O Si Si Si O O O O O Hf O Hf O O Hf Hf Hf Hf Hf O O O Hf O O O O Hf O Hf O O O O O O O O O O O O O Hf O Hf Hf O Hf Hf O O O O Hf Hf O O O Hf O O Hf O Hf Hf Hf O O O Hf O O O O Hf O O Ba Ba Ba O O O Ba Ag O O O Ba Ba Ag O", "tags": "111010100110101011000100100011101000011111101111011010101000010100111010111121111111212121222221221212221222122122211111211122211122221122122121111111111111111", "positions_angstrom": [[2.362, 2.407, 14.181], [6.332, 8.468, 10.66], [0.916, 5.877, 12.371], [6.634, 8.382, 7.737], [2.758, 2.935, 11.497], [3.826, 2.789, 9.052], [7.52, 8.699, 11.705], [9.465, 2.589, 8.505], [0.504, 2.255, 8.041], [1.666, 7.066, 17.09], [9.985, 8.143, 11.041], [0.215, 10.23, 7.999], [4.965, 9.065, 11.278], [9.564, 5.928, 6.318], [2.285, 6.594, 11.969], [0.152, 10.073, 6.363], [0.355, 2.006, 12.379], [5.744, 3.073, 13.831], [8.408, 1.641, 6.068], [4.251, 2.934, 7.512], [5.741, 6.997, 7.739], [3.015, 9.897, 12.789], [5.97, 5.375, 7.66], [7.142, 5.053, 6.596], [5.83, 6.905, 10.562], [5.689, 0.572, 6.33], [8.088, 7.968, 7.194], [10.138, 7.206, 8.628], [10.214, 1.333, 11.06], [10.394, 6.401, 13.468], [6.886, 5.636, 10.418], [8.391, 1.663, 7.703], [3.954, 2.307, 10.586], [6.766, 9.087, 9.179], [2.854, 0.858, 6.376], [1.548, 0.157, 5.704], [4.211, 0.313, 5.66], [1.082, 0.814, 10.218], [9.739, 6.803, 10.151], [9.487, 9.246, 13.501], [6.973, 4.934, 11.811], [3.82, 8.462, 16.016], [3.896, 0.702, 10.68], [4.683, 4.481, 7.213], [2.52, 8.465, 17.119], [4.328, 10.365, 12.048], [7.74, 2.039, 12.43], [9.456, 2.411, 10.107], [3.076, 2.492, 6.451], [6.131, 2.942, 15.43], [0.091, 5.651, 10.895], [6.43, 4.784, 9.096], [8.217, 6.41, 9.955], [9.149, 4.119, 8.108], [9.059, 9.163, 12.011], [2.651, 0.53, 7.986], [1.21, 4.351, 12.929], [9.586, 7.378, 7.095], [9.504, 0.503, 5.67], [8.792, 3.213, 5.669], [6.974, 1.133, 5.479], [5.332, 2.781, 11.292], [6.045, 9.573, 6.824], [4.445, 6.957, 15.638], [5.433, 1.809, 7.367], [8.686, 4.574, 6.615], [3.192, 8.263, 18.645], [6.195, 2.107, 12.559], [1.74, 2.83, 12.789], [1.196, 0.878, 8.62], [5.448, 0.67, 12.867], [10.424, 8.464, 6.197], [6.632, 5.366, 18.646], [3.156, 2.871, 18.819], [1.48, 2.611, 20.879], [10.035, 9.197, 20.44], [10.145, 1.292, 22.705], [3.177, 4.164, 20.435], [4.736, 7.948, 20.778], [10.099, 7.99, 18.844], [6.687, 9.39, 20.282], [1.281, 6.6, 19.175], [1.592, 1.567, 19.229], [8.434, 6.653, 19.021], [6.645, 5.071, 24.094], [1.47, 7.89, 20.796], [4.896, 9.023, 24.458], [4.854, 2.682, 20.894], [4.896, 7.655, 22.988], [5.925, 6.712, 14.997], [3.141, 3.82, 22.508], [6.645, 6.538, 22.699], [10.148, 3.82, 22.511], [10.144, 5.069, 24.097], [3.143, 1.291, 22.703], [10.085, 3.941, 20.298], [4.892, 3.774, 24.459], [1.398, 9.019, 24.46], [8.424, 2.727, 20.844], [10.144, 6.539, 22.704], [6.214, 0.022, 18.642], [1.397, 3.773, 24.471], [1.394, 0.962, 24.52], [8.395, 0.966, 24.519], [10.474, 2.576, 18.68], [8.391, 6.217, 24.517], [6.652, 3.818, 22.511], [4.896, 0.964, 24.512], [4.995, 5.185, 20.601], [4.896, 2.405, 22.987], [6.652, 9.068, 22.505], [4.923, 1.417, 19.277], [1.394, 7.654, 22.985], [1.394, 6.216, 24.518], [8.396, 7.656, 22.986], [4.942, 6.642, 19.199], [10.202, 5.403, 18.747], [7.533, 3.836, 15.663], [1.322, 5.095, 20.637], [8.505, 10.345, 20.016], [10.145, 10.316, 24.091], [3.172, 9.393, 20.387], [3.227, 0.347, 18.87], [6.331, 1.45, 15.938], [3.147, 6.54, 22.703], [6.647, 10.32, 24.09], [10.147, 9.069, 22.504], [8.403, 5.186, 20.447], [6.728, 3.951, 20.356], [8.415, 7.888, 20.865], [1.394, 2.407, 22.994], [8.397, 2.409, 22.992], [3.144, 10.316, 24.09], [8.4, 3.774, 24.469], [1.197, 10.402, 20.291], [8.279, 6.545, 16.953], [3.144, 5.068, 24.095], [6.649, 1.29, 22.7], [6.414, 2.734, 18.823], [4.897, 6.216, 24.521], [8.398, 9.023, 24.461], [6.655, 5.486, 16.567], [3.144, 9.068, 22.503], [4.81, 6.416, 17.147], [8.839, 4.083, 13.273], [2.154, 8.673, 10.683], [2.572, 4.237, 16.341], [3.357, 6.113, 14.858], [5.112, 3.921, 16.214], [6.663, 7.859, 18.986], [4.489, 5.336, 12.706], [5.029, 10.304, 15.969], [1.612, 9.724, 16.741], [3.098, 5.634, 18.983], [9.307, 0.055, 11.204], [8.226, 1.346, 17.812], [10.071, 7.91, 15.471], [2.309, 0.232, 14.843], [4.906, 10.485, 20.778]]}, "structure_after_r2SCAN": {"cell_angstrom": [10.5, 10.5, 30.0], "elements": "O Si Si Si O O O Si O O O O O O O Si O O Si Si O O Si O O Si O O Si O Si O Si O Si O O O Si O O O O O Si Si O O O Si O O O O Si O O Si O O O O O Si O Si O Si Si Si O O O O O Hf O Hf O O Hf Hf Hf Hf Hf O O O Hf O O O O Hf O Hf O O O O O O O O O O O O O Hf O Hf Hf O Hf Hf O O O O Hf Hf O O O Hf O O Hf O Hf Hf Hf O O O Hf O O O O Hf O O Ba Ba Ba O O O Ba Ag O O O Ba Ba Ag O", "tags": "111010100110101011000100100011101000011111101111011010101000010100111010111121111111212121222221221212221222122122211111211122211122221122122121111111111111111", "positions_angstrom": [[2.364, 2.438, 14.165], [6.327, 8.466, 10.656], [0.912, 5.901, 12.366], [6.634, 8.382, 7.737], [2.815, 2.97, 11.503], [3.826, 2.789, 9.052], [7.507, 8.714, 11.704], [9.465, 2.589, 8.505], [0.504, 2.255, 8.041], [1.599, 7.027, 16.997], [9.964, 8.139, 11.055], [0.215, 10.23, 7.999], [4.95, 9.062, 11.245], [9.564, 5.928, 6.318], [2.268, 6.644, 11.98], [0.152, 10.073, 6.363], [0.378, 2.033, 12.362], [5.79, 3.067, 13.729], [8.408, 1.641, 6.068], [4.251, 2.934, 7.512], [5.741, 6.997, 7.739], [3.102, 9.94, 12.86], [5.97, 5.375, 7.66], [7.142, 5.053, 6.596], [5.846, 6.902, 10.556], [5.689, 0.572, 6.33], [8.088, 7.968, 7.194], [10.138, 7.206, 8.628], [10.201, 1.355, 11.064], [10.366, 6.401, 13.452], [6.899, 5.632, 10.418], [8.391, 1.663, 7.703], [3.986, 2.307, 10.581], [6.766, 9.087, 9.179], [2.854, 0.858, 6.376], [1.548, 0.157, 5.704], [4.211, 0.313, 5.66], [1.077, 0.84, 10.215], [9.744, 6.807, 10.15], [9.46, 9.29, 13.499], [6.992, 4.932, 11.81], [3.757, 8.456, 15.951], [3.882, 0.707, 10.697], [4.683, 4.481, 7.213], [2.445, 8.431, 17.027], [4.383, 10.375, 12.05], [7.839, 2.071, 12.362], [9.451, 2.423, 10.101], [3.076, 2.492, 6.451], [6.095, 2.929, 15.343], [0.106, 5.66, 10.884], [6.43, 4.784, 9.096], [8.226, 6.401, 9.948], [9.149, 4.119, 8.108], [9.044, 9.177, 12.008], [2.651, 0.53, 7.986], [1.227, 4.376, 12.906], [9.586, 7.378, 7.095], [9.504, 0.503, 5.67], [8.792, 3.213, 5.669], [6.974, 1.133, 5.479], [5.405, 2.753, 11.205], [6.045, 9.573, 6.824], [4.377, 6.959, 15.556], [5.433, 1.809, 7.367], [8.686, 4.574, 6.615], [3.093, 8.253, 18.556], [6.286, 2.113, 12.471], [1.761, 2.859, 12.766], [1.196, 0.878, 8.62], [5.584, 0.654, 12.766], [10.424, 8.464, 6.197], [6.548, 5.352, 18.553], [3.062, 2.869, 18.721], [1.383, 2.606, 20.778], [9.935, 9.195, 20.342], [10.043, 1.289, 22.606], [3.085, 4.155, 20.344], [4.635, 7.946, 20.675], [10.008, 7.985, 18.735], [6.58, 9.376, 20.182], [1.181, 6.589, 19.1], [1.491, 1.571, 19.13], [8.34, 6.643, 18.938], [6.543, 5.068, 23.994], [1.367, 7.892, 20.698], [4.794, 9.02, 24.359], [4.754, 2.68, 20.796], [4.795, 7.652, 22.888], [5.854, 6.712, 14.911], [3.039, 3.817, 22.409], [6.543, 6.535, 22.6], [10.046, 3.817, 22.412], [10.043, 5.066, 23.997], [3.041, 1.288, 22.603], [9.985, 3.936, 20.205], [4.79, 3.77, 24.359], [1.296, 9.016, 24.36], [8.328, 2.718, 20.73], [10.042, 6.536, 22.604], [6.106, 0.006, 18.541], [1.295, 3.77, 24.371], [1.292, 0.959, 24.421], [8.293, 0.963, 24.42], [10.388, 2.584, 18.575], [8.289, 6.214, 24.418], [6.55, 3.815, 22.411], [4.794, 0.961, 24.413], [4.904, 5.182, 20.51], [4.794, 2.402, 22.888], [6.55, 9.065, 22.405], [4.818, 1.402, 19.192], [1.292, 7.651, 22.886], [1.292, 6.213, 24.418], [8.294, 7.653, 22.886], [4.849, 6.629, 19.119], [10.101, 5.394, 18.658], [7.489, 3.82, 15.633], [1.223, 5.098, 20.548], [8.399, 10.331, 19.921], [10.043, 10.313, 23.992], [3.068, 9.394, 20.296], [3.128, 0.339, 18.781], [6.296, 1.428, 15.824], [3.045, 6.537, 22.604], [6.545, 10.316, 23.99], [10.045, 9.066, 22.404], [8.303, 5.18, 20.363], [6.63, 3.939, 20.261], [8.32, 7.878, 20.759], [1.292, 2.404, 22.895], [8.295, 2.406, 22.893], [3.042, 10.313, 23.99], [8.298, 3.771, 24.37], [1.085, 10.401, 20.178], [8.185, 6.546, 16.859], [3.042, 5.065, 23.995], [6.547, 1.287, 22.601], [6.306, 2.724, 18.722], [4.795, 6.213, 24.421], [8.296, 9.02, 24.362], [6.576, 5.475, 16.494], [3.042, 9.065, 22.404], [4.718, 6.385, 17.056], [8.85, 4.126, 13.321], [2.128, 8.749, 10.781], [2.526, 4.278, 16.337], [3.287, 6.122, 14.774], [5.042, 3.903, 16.077], [6.562, 7.847, 18.885], [4.472, 5.327, 12.689], [4.966, 10.307, 15.926], [1.514, 9.672, 16.648], [3.003, 5.627, 18.901], [9.328, 0.054, 11.187], [8.146, 1.353, 17.746], [9.995, 7.917, 15.477], [2.267, 0.352, 14.922], [4.806, 10.482, 20.689]]}, "run_times": ["melt and quench of 2 cells with the learned potential PET-MAD, 64 runs (159 atoms): 2,078 to 5,082 s each on 4 vCPUs (AMD EPYC, Intel Xeon).", "r²SCAN relaxation, 126 runs (159 atoms): 127 to 819 s each on 16 vCPUs (AMD EPYC, Intel Xeon).", "HSE06 single point, 4 runs (159 atoms): 568 to 1,014 s each on 16 vCPUs (AMD EPYC, Intel Xeon)."]}